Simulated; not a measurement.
{"formula": "Ti4MnRh", "space_group": "P4/mmm", "property": "optical response and colour of a metal", "method": {"name": "r²SCAN", "program": "dft", "known_error": "In our tests on 21 metals, its reflectance near 633 nm missed the measured one by 4 percentage points in the median, but by 19 to 28 in copper, TiN and AuAl₂, and in an earlier test by 38 in VN."}, "notes": ["The spectrum is that of independent particles, without local fields or spin–orbit coupling. The free electrons' damping isn't calculated, but taken as 0.1 eV. The transitions between bands are smeared by 0.1 eV, and their lifetimes, which would smooth peaks and dips, are left out.", "A reflectance is a flat surface's at normal incidence, and the colour is that of its mirror reflection in daylight. They and ε are means over polarisations. The film is free-standing and has that mean ε, and the sunlight is AM1.5G. The sphere is far smaller than the wavelength, and a value for a range is a mean over photon energy. The dip is the lowest clear local minimum from 390 to 750 nm, and its place is only rough.", "These are the figures of the magnetic order that is given, and can change much with that order. The plasma energy and colour can be far off if the moments are false.", "The lowest plasmon is taken as the first energy at which ε₁ rises through zero with an ε₂ under 2, or under 5 if that zero is sharp. The strongest peak of energy loss can lie far higher. Over 8 eV ε₁ often grazes zero, so the plasmon can be many eV wide, and another zero could have counted. Its energy hasn't been tested against measurement.", "The remaining notes are on the crystal's structure and ground state.", "r²SCAN can give a metal moments that are too large, or that the real one lacks, and can choose the wrong order."], "structure": {"cell": {"a": 3.06, "c": 9.623}, "sites": [["Ti", "2g", 0, 0, 0.337], ["Ti", "2h", 0.5, 0.5, 0.1518], ["Mn", "1a", 0, 0, 0], ["Rh", "1d", 0.5, 0.5, 0.5]], "relaxed_in": "r²SCAN", "starting_structure": "a calculated one from the Open Quantum Materials Database"}, "values": {"unscreened_plasma_energy_of_free_electrons_eV": 3.58, "least_unscreened_plasma_energy_over_polarisations_eV": 1.43, "polarisation_of_plasmon_and_onset": "across c", "lowest_plasmon_eV": 9.78, "interband_onset_eV": null, "reflectance_percent": {"450 nm": 52, "550 nm": 57, "633 nm": 59, "650 nm": 59}, "permittivity_at_633_nm": {"ε1": 0.46, "ε2": 29}, "dip_in_reflectance": {"wavelength_nm": 410, "reflectance_percent": 50}, "interband_ε2": {"0.5 eV": 90, "0.75 eV": 59, "1 eV": 36, "1.25 eV": 29, "1.5 eV": 28, "2 eV": 28, "3 eV": 17, "5 eV": 10}, "colour_CIELAB": {"L*": 80, "a*": 1, "b*": 5, "C*": 5}, "sunlight_absorbed_by_an_opaque_piece_percent": 40, "daylight_through_a_10_nm_film_percent": 19, "width_of_hyperbolic_range_eV": 0.0, "absorption_of_a_small_sphere_in_water_um2_per_um3": {"400 to 700 nm": 12, "700 to 1350 nm": 4.5}, "mean_interband_ε2_from_800_to_2500_nm": 44}, "ground_state": {"method": "r²SCAN", "program": "dft", "energy_above_hull_meV_per_atom": 59, "magnetic_order": "antiferromagnetic"}, "notes_on_the_results": {"notes": ["The free electrons' plasma energy is 3.58 eV (4.3 across c and 1.4 along c). The plasmon is given for light polarised across c, where the crystal conducts best. That polarisation's ε₁ first rises through zero at 1.34 eV, but with an ε₂ of 31 that is too damped to count as a plasmon. The lowest zero that is sharp, or has little loss, is the plasmon at 9.78 eV.", "For light polarised across c, the ε₂ of the transitions between bands is already over 1 at 0.3 eV, the lowest energy that is looked at, so no onset is given. A clear window, in which it stays under 1 just above the plasmon, is looked for only where the plasmon lies under 5 eV.", "At 633 nm, by axis, ε is −0.33 + 30i across c and 2.0 + 27i along c. Depending on the polarisation, it reflects 60% across c and 57% along c, a contrast of 3 points.", "The absorption of a small sphere of it in water has no strong, clear peak between 0.5 and 5 eV, but rises to 42 μm² per μm³ by 5 eV. The sphere's plasmon needs ε₁ near −3.5 and a small ε₂.", "From 1.95 eV to 2.91 eV, ε₁ is negative for one polarisation and positive for another, and that is the widest of several such stretches. But to count as hyperbolic it has to be larger in size than ε₂ in both, and no such range is 0.05 eV wide. Within that stretch it comes nearest at 2.39 eV, where ε is −2.5 + 19i across c and 2.6 + 21i along c."]}, "run_times": {"this_property": ["r²SCAN single point with independent-particle optics (12 atoms, 512 k-points, 128-point k-mesh for the optics, 200 bands, k·p interpolation between the k-points, spin-polarised): 74 s on 16 vCPUs (AMD EPYC)."]}}